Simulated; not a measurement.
{"film": "amorphous In–Ga–Zn oxide (In:Ga:Zn = 1:4:1)", "defect": "one added H", "method": "Plane-wave PAW DFT in VASP 6.6.1, with the potentials In_d, Ga_d_GW, Zn, O and H, at 450 eV, in a periodic amorphous cell of about 72 metal atoms, made self-consistent at the one k-point (¼, ¼, ¼). Each run begins with a rough one in PBEsol, which in a charged cell gives a BRMIX warning, as it starts from neutral atoms. Every run is a single point at a structure that r²SCAN relaxed in our DFT code, in a cell that a learned potential had quenched. A defect's structure is a minimum from a search about one site. It needn't be the lowest there, nor its charge the stable one. The cell has one defect for about 100 O, and a uniform background cancels any charge. Its O are matched to the perfect film's by the least movement, which also names any vacant site, and a distance from the defect is from the nearest of that site and its H. r²SCAN and LAK are meta-GGAs, and HSE06 is a screened hybrid. A shift is a core electron's binding energy, as XPS sees it, less its element's mean in the perfect cell. An initial-state shift has no hole, and is that of the depth of r²SCAN's 1s level, for the metals too. A shift with the hole comes from the cost in total energy of taking an electron from one atom's O 1s, In 3d, Ga 2p or Zn 2p shell and out of the cell, while the valence electrons relax, without spin, and the atoms and the other core electrons are held. That cost less the 1s level's depth is set against its mean over eight O, or two atoms of that metal, drawn at random from the perfect cell, and the difference is added to the initial-state shift. A defect's cell is aligned with the perfect one on the levels of the half of the atoms that lie furthest from the defect. The atoms described are any hydroxyl's O, the nearest metal to any H on metal and, where electrons are trapped, the nearby metal or pair of metals whose spheres gain most s electrons in r²SCAN. Beside an H, those must also match the metals that hold the electrons in our DFT code. If that leaves no O or no metal, the most changed one is added, which is that within 4 Å whose 1s level the defect moves most, up or down. In, Ga and Zn count as bonded to O within 2.65, 2.35 and 2.5 Å, and to H within 2.45, 2.2 and 2.25, and H to O within 1.3.", "film's_making": "The film is modelled by 8 cubic, periodic and stoichiometric cells of 174 atoms, with no surface and no hydrogen of their own. A learned potential cooled each from a melt, at 10 K/ps from 1,900 to 700 K, at no pressure. r²SCAN relaxed the cells to zero pressure, though a cube keeps a shear stress of about 1 GPa, and aged them: it put a vacancy (neutral, and +2) or a proton at each O, or a hydride beside each metal atom, relaxed, undid that and relaxed again, and kept any form that was over 0.04 eV lower with no O–O or metal–metal bond. A wider search can still find lower ones. A sputtered or ALD film isn't made so, and its structure may differ.", "known_errors": "An initial-state shift can have the wrong sign beside a defect: in our first 450 or so defects, r²SCAN's hole added 0.4 to 1.0 eV at a hydroxyl, and took 0.3 to 1.0 eV from a metal with trapped electrons, 0.2 ± 0.1 from a hydride's metal and 0.1 ± 0.2 from an O beside a vacancy. Beside a charged defect that was alone, with no free carriers, the shifts would be roughly 0.2 eV higher for each positive charge and lower for each negative one, which can be 100% of them, and that isn't added. The few drawn atoms leave the zero of the shifts with a hole unsure by about 0.04 eV, or 8% of a shift of 0.5 eV. In five defects' cells, a cutoff of 600 eV or four k-points moved r²SCAN's shifts by at most 0.01 eV, or 2% of their mean size. Between gases, such shifts were within about 5% of those of PySCF with all electrons, though each metal had only two or three gases. No larger cell was tried, and no second code has repeated a film.", "lab_check": "Against hydroxyls' measured O 1s shifts in eight crystalline hydroxides and oxyhydroxides, r²SCAN's were 14% (0.16 eV) off on average, mostly too small, which passes our bar of 25%. LAK's and HSE06's were 12% off. In amorphous InGaZnO₄, ZnGa₂O₄ and ZnAl₂O₄, seven separations of O 1s from a metal's line, less the same in that metal's own oxide, were 92% (0.23 eV) off in r²SCAN, which misses that bar, though the sources themselves scatter by 0.1 to 0.3 eV. The shifts of metal–metal bonds in GaSe and InSe had the right sign and were 33% too small, but are too few for a test. No shift at a vacancy or a hydride was checked.", "series": "XPS shifts: added H atoms in amorphous In–Ga–Zn oxide (In:Ga:Zn = 1:4:1)", "cell": {"name": "cell 1, site 158", "atoms_with_no_defect": "In12 Ga48 Zn12 O102", "side_Å": 12.91, "film's_density_g/cm³": 5.53}, "charge": "−1", "hydrogen_is": "H on metal", "atoms_within_4_Å_of_the_defect_or_described_below,_by_their_numbers_in_this_cell,_xyz_in_Å": "H 174: 0.00 0.00 0.00; Ga 13: 0.42 -0.63 -1.43; Ga 51: 0.61 1.18 1.74; O 96: 1.16 -0.50 2.08; O 173: -1.10 0.07 -2.39; O 163: 1.35 1.00 -2.06; O 94: 1.93 -1.82 -0.81; O 146: 1.07 2.51 0.59; O 76: -0.90 -2.50 -0.93; O 83: -1.11 1.19 2.39; O 106: -1.81 -1.67 2.06; Ga 25: -0.02 3.13 -0.79; Ga 58: -2.12 -2.55 0.47; O 158: -1.79 2.84 -0.36; In 0: 2.75 -1.51 1.27; Ga 38: -0.09 -2.01 2.83; O 114: 0.82 -3.07 1.64; Ga 16: -0.22 1.42 -3.28; O 154: 0.98 -1.50 -3.11; In 4: 1.05 -3.71 -0.45", "about_this_form": ["This form came from a search for H on metal, which usually isn't the lowest at this charge: in r²SCAN a hydroxyl beside a metal–metal bond is often lower.", "The film doesn't go back once this defect is undone, so its changes include a lasting rearrangement."], "atoms": [{"line": "O 1s of atom 114", "is": "the most changed O within 4 Å", "neighbours_(and_how_many_O_each_metal_has)": "Ga at 1.84 Å (5 O), Zn at 1.99 Å (4 O), In at 2.20 Å (6 O), In at 2.52 Å (6 O)", "from_the_defect_Å": 3.57, "in_the_perfect_film": "Ga at 1.82 Å (4 O), Zn at 2.07 Å (4 O), In at 2.27 Å (6 O), In at 2.34 Å (6 O)", "moved_from_there_Å": 0.11, "initial-state_shift_in_r²SCAN_eV": -0.34, "of_which_the_change_from_the_perfect_film_eV": -0.37, "shift_with_the_hole_eV": {"r²SCAN": -0.51, "LAK": -0.51, "HSE06": -0.54}}, {"line": "Ga 2p of atom 13", "is": "the nearest metal to an H on metal", "neighbours": "O at 1.93, 1.97, 1.98, 2.02 and 2.34 Å; H at 1.62 Å; nearest metal Ga at 2.83 Å", "from_the_defect_Å": 1.62, "in_the_perfect_film": "O at 1.91, 1.94, 1.99, 2.00, 2.01 and 2.33 Å; nearest metal Ga at 2.82 Å", "moved_from_there_Å": 0.12, "initial-state_shift_in_r²SCAN_eV": -0.5, "of_which_the_change_from_the_perfect_film_eV": -0.27, "shift_with_the_hole_eV": {"r²SCAN": -0.69, "LAK": -0.67, "HSE06": -0.73}}], "other_atoms_within_4_Å": {"columns": "the atom (and its neighbours), its distance from the defect in Å, its initial-state shift in r²SCAN, and the change in that from the perfect film, in eV", "rows": ["Ga 51 (4 O and 1 H, was 4 O) 2.19 -0.10 0.21", "O 96 (In2Ga2, was InGa2) 2.44 -0.23 0.00", "O 173 (Ga3) 2.63 -0.90 -0.13", "O 163 (Ga3) 2.66 -0.45 0.09", "O 94 (In2Ga2) 2.77 -0.11 -0.03", "O 146 (Ga2Zn) 2.79 0.36 0.34", "O 76 (InGa3) 2.82 0.58 -0.08", "O 83 (InGa2) 2.89 0.11 0.11", "O 106 (Ga3) 3.21 0.49 0.03", "Ga 25 (4 O) 3.23 0.47 0.27", "Ga 58 (4 O) 3.35 0.15 -0.02", "O 158 (InGa2) 3.38 0.04 0.17", "In 0 (6 O) 3.38 -0.12 -0.07", "Ga 38 (5 O, was 4 O) 3.48 0.12 0.00", "Ga 16 (5 O) 3.58 -0.45 -0.03", "O 154 (Ga3) 3.59 -0.69 0.17", "In 4 (6 O) 3.88 -0.10 -0.01"]}, "initial-state_shifts_in_r²SCAN_of_the_cell's_102_O": {"mean_change_from_the_perfect_film_of_the_11_within_4_Å_eV": 0.03, "greatest_eV": {"here": 1.28, "at_the_same_sites_in_the_perfect_film": 1.32}, "number_over_+0.8_eV": {"here": 2, "at_the_same_sites_in_the_perfect_film": 2}}, "rough_addition_to_the_shifts_beside_the_defect_if_it_were_alone,_with_no_background_or_free_carriers,_as_a_point_charge_in_the_film's_calculated_static_permittivity_eV": -0.22, "mean_seconds_for_one_hole_on_16_vCPUs,_with_the_last_two_starting_from_r²SCAN's_orbitals": {"the start in PBEsol": 293, "r²SCAN": 463, "LAK": 374, "HSE06": 2721}, "run_times": ["r²SCAN ground state, with core levels and field gradients, in VASP, 2 runs (174 to 175 atoms): 453 to 756 s each on 16 vCPUs (AMD EPYC).", "single points with a core hole in r²SCAN, then LAK, then HSE06, in VASP, 2 runs (175 atoms): 3,484 to 4,221 s each on 16 vCPUs (AMD EPYC, Intel Xeon).", "LAK ground state, with core levels and field gradients, in VASP (175 atoms): 905 s on 16 vCPUs (Intel Xeon).", "HSE06 ground state, with core levels and field gradients, in VASP (175 atoms): 3,225 s on 16 vCPUs (Intel Xeon)."]}